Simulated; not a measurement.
{"series": "Core levels after adsorption of oxidants on hydroxylated monoclinic ZrO₂(-111), with 4.5 bridging OH per nm²", "what_changes": "the oxidant", "about": "These values are gathered from the members' own records, and the series may have further members that aren't given here. A pair of members is compared in the methods that have both. The methods disagree on it if two put it in opposite orders, each by more than any stated margin, and it's otherwise too close to tell if one is within that margin. Signs are counted likewise. A percentage is null where the mean size is within the margin. Agreement between methods doesn't show that they're right.", "quantities": [{"quantity": "O 1s binding energy from the clean face's vacuum level, in eV", "methods_and_checks": ["Plane-wave PAW DFT in VASP 6.6.1, as the difference of total energies with and without a core hole, corrected on a surface for the hole's periodic images. Each functional takes the same structure, which r²SCAN+rVV10 in our DFT code relaxed, mostly from a learned potential's proposal. Each element's binding energies are tied to one measured line, so the functionals' agreement on their size shows little, and it's their changes between members that test them. The runs have a frozen core, and on our test molecules r²SCAN's 2p shifts of Al, Si, P and S were on average 6 to 7% larger than all-electron PySCF's, by up to 0.6 eV, and some metals' were off by as large a share or more. A small shift whose initial- and final-state parts nearly cancel can be off by a larger one. A member with unlike atoms of an element gives the sort that its note names. Unless the quantity names an element, that atom can be of another element from one member to the next, as the one that binds comes first. Outside metals each face has its own zero, its vacuum level, so a change of binding energy between faces includes that of their potentials, and spectra wouldn't show it as it stands. Members can differ in their site and coverage, and their own records have the known errors."], "members": [{"member": "H2O", "note": "1s of O in H2O, bonded to 2 H, and to Zr of the surface; its sort is unchecked against measurements", "r²SCAN": 537.59, "HSE06": 537.6, "PBEsol": 537.54}, {"member": "H2O2", "note": "1s of O in H2O2, bonded to H and O, and to Zr of the surface; its own record has a doubt; its sort is unchecked against measurements. Its energy was slow to settle, probably as electrons drifted into a level that the hole pulls down, so every functional's value may include some or all of that transfer.", "r²SCAN": 538.0, "HSE06": 538.09, "PBEsol": 538.04}, {"member": "N2O", "note": "1s of O in N2O, bonded to N, and to Zr of the surface; its own record has a doubt; its sort is unchecked against measurements. Its energy was slow to settle, probably as electrons drifted into a level that the hole pulls down, so every functional's value may include some or all of that transfer.", "r²SCAN": 540.52, "HSE06": 540.51, "PBEsol": 540.41}, {"member": "CO2", "note": "1s of O in CO2, bonded to C, and to Zr of the surface; its sort is unchecked against measurements", "r²SCAN": 536.57, "HSE06": 536.57, "PBEsol": 536.59}], "agreement": {"margin": 0.1, "all methods": {"on_each_member's_sign": {"agree": 4, "disagree": 0}, "on_each_pair's_order": {"agree": 6, "disagree": 0}}, "HSE06 against r²SCAN": {"on_each_member's_sign": {"agree": 4, "disagree": 0}, "on_each_pair's_order": {"agree": 6, "disagree": 0}, "mean_difference": 0.0225, "mean_absolute_difference_as_percent_of_the_mean_size": 0.0, "mean_absolute_difference_in_changes_between_members_as_percent_of_their_mean_size": 2.5}, "PBEsol against r²SCAN": {"on_each_member's_sign": {"agree": 4, "disagree": 0}, "on_each_pair's_order": {"agree": 6, "disagree": 0}, "mean_difference": -0.025, "mean_absolute_difference_as_percent_of_the_mean_size": 0.0, "mean_absolute_difference_in_changes_between_members_as_percent_of_their_mean_size": 4.2}}}, {"quantity": "shift of the named atom's line from the free molecule's, in eV", "methods_and_checks": ["Plane-wave PAW DFT in VASP 6.6.1, as the difference of total energies with and without a core hole, corrected on a surface for the hole's periodic images. Each functional takes the same structure, which r²SCAN+rVV10 in our DFT code relaxed, mostly from a learned potential's proposal. Each element's binding energies are tied to one measured line, so the functionals' agreement on their size shows little, and it's their changes between members that test them. The runs have a frozen core, and on our test molecules r²SCAN's 2p shifts of Al, Si, P and S were on average 6 to 7% larger than all-electron PySCF's, by up to 0.6 eV, and some metals' were off by as large a share or more. A small shift whose initial- and final-state parts nearly cancel can be off by a larger one. A member with unlike atoms of an element gives the sort that its note names. Unless the quantity names an element, that atom can be of another element from one member to the next, as the one that binds comes first. Outside metals each face has its own zero, its vacuum level, so a change of binding energy between faces includes that of their potentials, and spectra wouldn't show it as it stands. Members can differ in their site and coverage, and their own records have the known errors."], "members": [{"member": "H2O", "note": "1s of O in H2O, bonded to 2 H, and to Zr of the surface; counted from free H2O's O bonded to 2 H; its sort is unchecked against measurements", "r²SCAN": -2.31, "HSE06": -2.3, "PBEsol": -2.36}, {"member": "H2O2", "note": "1s of O in H2O2, bonded to H and O, and to Zr of the surface; counted from free H2O2's O bonded to H and O; its own record has a doubt; its sort is unchecked against measurements. Its energy was slow to settle, probably as electrons drifted into a level that the hole pulls down, so every functional's value may include some or all of that transfer.", "r²SCAN": -2.88, "HSE06": -2.81, "PBEsol": -2.93}, {"member": "N2O", "note": "1s of O in N2O, bonded to N, and to Zr of the surface; counted from free N2O's O bonded to N; its own record has a doubt; its sort is unchecked against measurements. Its energy was slow to settle, probably as electrons drifted into a level that the hole pulls down, so every functional's value may include some or all of that transfer.", "r²SCAN": -1.28, "HSE06": -1.17, "PBEsol": -1.41}, {"member": "CO2", "note": "1s of O in CO2, bonded to C, and to Zr of the surface; counted from free CO2's O bonded to C; its sort is unchecked against measurements", "r²SCAN": -4.87, "HSE06": -4.85, "PBEsol": -4.84}], "agreement": {"margin": 0.1, "all methods": {"on_each_member's_sign": {"agree": 4, "disagree": 0}, "on_each_pair's_order": {"agree": 6, "disagree": 0}}, "HSE06 against r²SCAN": {"on_each_member's_sign": {"agree": 4, "disagree": 0}, "on_each_pair's_order": {"agree": 6, "disagree": 0}, "mean_difference": 0.0525, "mean_absolute_difference_as_percent_of_the_mean_size": 1.9, "mean_absolute_difference_in_changes_between_members_as_percent_of_their_mean_size": 3.1}, "PBEsol against r²SCAN": {"on_each_member's_sign": {"agree": 4, "disagree": 0}, "on_each_pair's_order": {"agree": 6, "disagree": 0}, "mean_difference": -0.05, "mean_absolute_difference_as_percent_of_the_mean_size": 2.3, "mean_absolute_difference_in_changes_between_members_as_percent_of_their_mean_size": 4.2}}}, {"quantity": "shift from the substrate's own line, of a surface atom that the species has changed, in eV", "methods_and_checks": ["Plane-wave PAW DFT in VASP 6.6.1, as the difference of total energies with and without a core hole, corrected on a surface for the hole's periodic images. Each functional takes the same structure, which r²SCAN+rVV10 in our DFT code relaxed, mostly from a learned potential's proposal. Each element's binding energies are tied to one measured line, so the functionals' agreement on their size shows little, and it's their changes between members that test them. The runs have a frozen core, and on our test molecules r²SCAN's 2p shifts of Al, Si, P and S were on average 6 to 7% larger than all-electron PySCF's, by up to 0.6 eV, and some metals' were off by as large a share or more. A small shift whose initial- and final-state parts nearly cancel can be off by a larger one. A member with unlike atoms of an element gives the sort that its note names. Unless the quantity names an element, that atom can be of another element from one member to the next, as the one that binds comes first. Outside metals each face has its own zero, its vacuum level, so a change of binding energy between faces includes that of their potentials, and spectra wouldn't show it as it stands. Members can differ in their site and coverage, and their own records have the known errors."], "members": [{"member": "H2O", "note": "3d5/2 of surface Zr bonded to 6 O, and to O of the species; its sort is unchecked against measurements", "r²SCAN": 0.33, "HSE06": 0.36, "PBEsol": 0.31}, {"member": "H2O2", "note": "3d5/2 of surface Zr bonded to 6 O, and to O of the species; its sort is unchecked against measurements", "r²SCAN": 0.32, "HSE06": 0.36, "PBEsol": 0.29}, {"member": "N2O", "note": "3d5/2 of surface Zr bonded to 6 O, and to O of the species; its sort is unchecked against measurements", "r²SCAN": -0.18, "HSE06": -0.19, "PBEsol": -0.15}, {"member": "CO2", "note": "3d5/2 of surface Zr bonded to 6 O, and to O and C of the species; its sort is unchecked against measurements", "r²SCAN": 0.4, "HSE06": 0.44, "PBEsol": 0.38}], "agreement": {"margin": 0.1, "all methods": {"on_each_member's_sign": {"agree": 4, "disagree": 0}, "on_each_pair's_order": {"agree": 3, "disagree": 0, "too_close_to_tell": 3}}, "HSE06 against r²SCAN": {"on_each_member's_sign": {"agree": 4, "disagree": 0}, "on_each_pair's_order": {"agree": 3, "disagree": 0, "too_close_to_tell": 3}, "mean_difference": 0.025, "mean_absolute_difference_as_percent_of_the_mean_size": 9.8, "mean_absolute_difference_in_changes_between_members_as_percent_of_their_mean_size": 9.1}, "PBEsol against r²SCAN": {"on_each_member's_sign": {"agree": 4, "disagree": 0}, "on_each_pair's_order": {"agree": 3, "disagree": 0, "too_close_to_tell": 3}, "mean_difference": -0.01, "mean_absolute_difference_as_percent_of_the_mean_size": 8.1, "mean_absolute_difference_in_changes_between_members_as_percent_of_their_mean_size": 10.3}}}]}